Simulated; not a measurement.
{"series": "the In vacancy in a stack of Al₂O₃ on In₀.₅Ga₀.₅As(110), by its depth at interface 2, the lower (110) face of In₀.₅Ga₀.₅As under Al₂O₃", "what_changes": "its depth, and with it the local bonds and strain, and the potential of any built-in field, which in a glass is an accident of this small cell", "about": "These values are gathered from the members' own records, and the series may have further members that aren't given here. A pair of members is compared in the methods that have both. The methods disagree on it if two put it in opposite orders, each by more than any stated margin, and it's otherwise too close to tell if one is within that margin. Signs are counted likewise. A percentage is null where the mean size is within the margin. Agreement between methods doesn't show that they're right.", "quantities": [{"quantity": "the level +2/+1, in eV over the valence edge of In₀.₅Ga₀.₅As", "methods_and_checks": ["Plane-wave PAW DFT, with waves that fade out about a cutoff of 510 eV and end at 561, the one k-point (¼, ¼, ¼) and 0.01 eV of Gaussian smearing. The meta-GGA r²SCAN and the screened hybrid HSE06 each relaxed all the atoms, at a fixed lattice. Each cell is a periodic stack of 200 to 350 atoms or so, and a charge's images are corrected for in a model of layered dielectrics. Each charge has the lowest form that a search found near that site with the charge kept at the defect. Where a level lies outside the stack's gap, one of its charges is only metastable, and may lie several eV over a form that gives its carrier to the bands. A layer's band edges are calculated apart, in the same functional on a k-mesh, and lined up by the potential at its inner atoms. They are the bulk material's, and lack a thin layer's confinement, though a monolayer's are those of the lone sheet. A crystal's have r²SCAN's shift from spin–orbit coupling, which nothing else has, and a glass's lie in the tails of its bands. Against 10 measured levels of dangling bonds at Si and SiC under SiO₂, HSE06 was 0.58 eV off on average (28% of the gap). That failed our check, as it did no better between like cases than predicting no change. On Si its +1/0 levels were on average 0.31 eV too low (28%), and its 0/−1 levels 0.13 eV too high (12%). On SiC those of a C adatom over a second-layer C, which may not be the measured centre, were 2.01 eV too high (62%). Against 46 measured levels of main-group defects in bulk crystals, placed in the middle of such stacks' channels, HSE06 gave a value for 43, and was 0.13 eV off on average (7% of the gap). That missed our marks, but beat predicting no change between like cases. Against 24 measured levels of transition metals placed likewise, HSE06 was 0.18 eV off on average (13% of the gap). That passed our check. Against 9 measured levels in insulators, which are less surely assigned, HSE06 gave a value for 7, and was 0.54 eV off on average (8% of the insulator's calculated gap), mostly too low. That missed our marks, but beat predicting no change between like cases. Against 36 measured valence offsets at insulators, HSE06 was 0.73 eV off on average (36% of their size), mostly too low. That missed our marks, but beat predicting no change between like cases. HSE06's isotropic hyperfine couplings were a median of 22% from 9 measured ones. That missed our marks, but beat predicting no change between like cases. On Al₂O₃ on In₀.₅Ga₀.₅As(110): Its faces' As was allowed to bond to the film's metal but not to O, which sets a large dipole. Six As and two Ga atoms there are threefold. In HSE06 the film's bands, and probably its defects' levels with them, lie 1.5 eV lower against the channel than on a cation-terminated (001) face, and the barrier for electrons is 1.2 eV in place of 2.8. Measured barriers are nearer the latter."], "members": [{"member": "2.6 Å into the In₀.₅Ga₀.₅As from interface 2, the lower (110) face of In₀.₅Ga₀.₅As under Al₂O₃ (at In18, which was bonded to four As)", "note": "In HSE06's charge +2 and +1 a neighbouring As has moved into the vacant site and left its own, which makes another defect. So a level between such a charge and another joins two different defects. In HSE06 these atoms have left their sites in the clean stack, by up to 2.0 Å: in charge 0, As1. The energies and levels of such a charge include that rearrangement. In charge 0 the atoms ended in different forms in HSE06 and r²SCAN, so part of their difference is one of structure. In HSE06's charge −1, −2 and −3 the stack has rebonded well beyond the defect, and an atom over 5 Å away has moved by over 1 Å. Its energy and levels include that rearrangement. In HSE06's charge −1, −2 and −3 one of the stack's own H atoms has left its bond (Ga5–H118), which makes another defect. Its energy and levels include that reaction. A cell of twice the area moves HSE06's energy of charge −1 by +0.16 eV, so the values aren't converged to better than that. In a cell of twice the area, charge −3 relaxed to other bonds, which is part of its change there. In HSE06 the far atoms' potential fits the model of charge −1, −2 and −3 poorly, so its correction is less sure.", "HSE06": -0.36, "HISS": -0.27, "TASK": -0.55}, {"member": "7.0 Å into the In₀.₅Ga₀.₅As from interface 2, the lower (110) face of In₀.₅Ga₀.₅As under Al₂O₃ (at In37, which was bonded to four As)", "note": "In HSE06 these two charges are never the lowest together. In HSE06's charge +3, +2 and +1 a neighbouring As has moved into the vacant site and left its own, which makes another defect. So a level between such a charge and another joins two different defects. In charge 0 and −1 the atoms ended in different forms in HSE06 and r²SCAN, so part of their difference is one of structure.", "HSE06": -0.25, "HISS": 0.01, "TASK": -0.45, "r²SCAN": -0.46}], "agreement": {"margin": 0.05, "HISS against HSE06": {"on_each_member's_sign": {"agree": 1, "disagree": 0, "too_close_to_tell": 1}, "on_each_pair's_order": {"agree": 1, "disagree": 0}, "mean_difference": 0.175, "mean_absolute_difference_as_percent_of_the_mean_size": 57.4, "mean_absolute_difference_in_changes_between_members_as_percent_of_their_mean_size": 154.5}, "TASK against HSE06": {"on_each_member's_sign": {"agree": 2, "disagree": 0}, "on_each_pair's_order": {"agree": 1, "disagree": 0}, "mean_difference": -0.195, "mean_absolute_difference_as_percent_of_the_mean_size": 63.9, "mean_absolute_difference_in_changes_between_members_as_percent_of_their_mean_size": 9.1}}}, {"quantity": "the level +1/0, in eV over the valence edge of In₀.₅Ga₀.₅As", "methods_and_checks": ["Plane-wave PAW DFT, with waves that fade out about a cutoff of 510 eV and end at 561, the one k-point (¼, ¼, ¼) and 0.01 eV of Gaussian smearing. The meta-GGA r²SCAN and the screened hybrid HSE06 each relaxed all the atoms, at a fixed lattice. Each cell is a periodic stack of 200 to 350 atoms or so, and a charge's images are corrected for in a model of layered dielectrics. Each charge has the lowest form that a search found near that site with the charge kept at the defect. Where a level lies outside the stack's gap, one of its charges is only metastable, and may lie several eV over a form that gives its carrier to the bands. A layer's band edges are calculated apart, in the same functional on a k-mesh, and lined up by the potential at its inner atoms. They are the bulk material's, and lack a thin layer's confinement, though a monolayer's are those of the lone sheet. A crystal's have r²SCAN's shift from spin–orbit coupling, which nothing else has, and a glass's lie in the tails of its bands. Against 10 measured levels of dangling bonds at Si and SiC under SiO₂, HSE06 was 0.58 eV off on average (28% of the gap). That failed our check, as it did no better between like cases than predicting no change. On Si its +1/0 levels were on average 0.31 eV too low (28%), and its 0/−1 levels 0.13 eV too high (12%). On SiC those of a C adatom over a second-layer C, which may not be the measured centre, were 2.01 eV too high (62%). Against 46 measured levels of main-group defects in bulk crystals, placed in the middle of such stacks' channels, HSE06 gave a value for 43, and was 0.13 eV off on average (7% of the gap). That missed our marks, but beat predicting no change between like cases. Against 24 measured levels of transition metals placed likewise, HSE06 was 0.18 eV off on average (13% of the gap). That passed our check. Against 9 measured levels in insulators, which are less surely assigned, HSE06 gave a value for 7, and was 0.54 eV off on average (8% of the insulator's calculated gap), mostly too low. That missed our marks, but beat predicting no change between like cases. Against 36 measured valence offsets at insulators, HSE06 was 0.73 eV off on average (36% of their size), mostly too low. That missed our marks, but beat predicting no change between like cases. HSE06's isotropic hyperfine couplings were a median of 22% from 9 measured ones. That missed our marks, but beat predicting no change between like cases. On Al₂O₃ on In₀.₅Ga₀.₅As(110): Its faces' As was allowed to bond to the film's metal but not to O, which sets a large dipole. Six As and two Ga atoms there are threefold. In HSE06 the film's bands, and probably its defects' levels with them, lie 1.5 eV lower against the channel than on a cation-terminated (001) face, and the barrier for electrons is 1.2 eV in place of 2.8. Measured barriers are nearer the latter."], "members": [{"member": "2.6 Å into the In₀.₅Ga₀.₅As from interface 2, the lower (110) face of In₀.₅Ga₀.₅As under Al₂O₃ (at In18, which was bonded to four As)", "note": "In HSE06 these two charges are never the lowest together. In HSE06's charge +2 and +1 a neighbouring As has moved into the vacant site and left its own, which makes another defect. So a level between such a charge and another joins two different defects. In HSE06 these atoms have left their sites in the clean stack, by up to 2.0 Å: in charge 0, As1. The energies and levels of such a charge include that rearrangement. In charge 0 the atoms ended in different forms in HSE06 and r²SCAN, so part of their difference is one of structure. In HSE06's charge −1, −2 and −3 the stack has rebonded well beyond the defect, and an atom over 5 Å away has moved by over 1 Å. Its energy and levels include that rearrangement. In HSE06's charge −1, −2 and −3 one of the stack's own H atoms has left its bond (Ga5–H118), which makes another defect. Its energy and levels include that reaction. A cell of twice the area moves HSE06's energy of charge −1 by +0.16 eV, so the values aren't converged to better than that. In a cell of twice the area, charge −3 relaxed to other bonds, which is part of its change there. In HSE06 the far atoms' potential fits the model of charge −1, −2 and −3 poorly, so its correction is less sure.", "HSE06": 0.88, "HISS": 1.11, "TASK": 0.77, "r²SCAN": 0.42}, {"member": "7.0 Å into the In₀.₅Ga₀.₅As from interface 2, the lower (110) face of In₀.₅Ga₀.₅As under Al₂O₃ (at In37, which was bonded to four As)", "note": "In HSE06 these two charges are never the lowest together. In HSE06's charge +3, +2 and +1 a neighbouring As has moved into the vacant site and left its own, which makes another defect. So a level between such a charge and another joins two different defects. In charge 0 and −1 the atoms ended in different forms in HSE06 and r²SCAN, so part of their difference is one of structure.", "HSE06": 0.73, "HISS": 0.66, "TASK": 0.48, "r²SCAN": 0.46}], "agreement": {"margin": 0.05, "HISS against HSE06": {"on_each_member's_sign": {"agree": 2, "disagree": 0}, "on_each_pair's_order": {"agree": 1, "disagree": 0}, "mean_difference": 0.08, "mean_absolute_difference_as_percent_of_the_mean_size": 18.6, "mean_absolute_difference_in_changes_between_members_as_percent_of_their_mean_size": 200.0}, "TASK against HSE06": {"on_each_member's_sign": {"agree": 2, "disagree": 0}, "on_each_pair's_order": {"agree": 1, "disagree": 0}, "mean_difference": -0.18, "mean_absolute_difference_as_percent_of_the_mean_size": 22.4, "mean_absolute_difference_in_changes_between_members_as_percent_of_their_mean_size": 93.3}, "r²SCAN against HSE06": {"on_each_member's_sign": {"agree": 2, "disagree": 0}, "on_each_pair's_order": {"agree": 0, "disagree": 0, "too_close_to_tell": 1}, "mean_difference": -0.365, "mean_absolute_difference_as_percent_of_the_mean_size": 45.3, "mean_absolute_difference_in_changes_between_members_as_percent_of_their_mean_size": 126.7}}}, {"quantity": "the level 0/−1, in eV over the valence edge of In₀.₅Ga₀.₅As", "methods_and_checks": ["Plane-wave PAW DFT, with waves that fade out about a cutoff of 510 eV and end at 561, the one k-point (¼, ¼, ¼) and 0.01 eV of Gaussian smearing. The meta-GGA r²SCAN and the screened hybrid HSE06 each relaxed all the atoms, at a fixed lattice. Each cell is a periodic stack of 200 to 350 atoms or so, and a charge's images are corrected for in a model of layered dielectrics. Each charge has the lowest form that a search found near that site with the charge kept at the defect. Where a level lies outside the stack's gap, one of its charges is only metastable, and may lie several eV over a form that gives its carrier to the bands. A layer's band edges are calculated apart, in the same functional on a k-mesh, and lined up by the potential at its inner atoms. They are the bulk material's, and lack a thin layer's confinement, though a monolayer's are those of the lone sheet. A crystal's have r²SCAN's shift from spin–orbit coupling, which nothing else has, and a glass's lie in the tails of its bands. Against 10 measured levels of dangling bonds at Si and SiC under SiO₂, HSE06 was 0.58 eV off on average (28% of the gap). That failed our check, as it did no better between like cases than predicting no change. On Si its +1/0 levels were on average 0.31 eV too low (28%), and its 0/−1 levels 0.13 eV too high (12%). On SiC those of a C adatom over a second-layer C, which may not be the measured centre, were 2.01 eV too high (62%). Against 46 measured levels of main-group defects in bulk crystals, placed in the middle of such stacks' channels, HSE06 gave a value for 43, and was 0.13 eV off on average (7% of the gap). That missed our marks, but beat predicting no change between like cases. Against 24 measured levels of transition metals placed likewise, HSE06 was 0.18 eV off on average (13% of the gap). That passed our check. Against 9 measured levels in insulators, which are less surely assigned, HSE06 gave a value for 7, and was 0.54 eV off on average (8% of the insulator's calculated gap), mostly too low. That missed our marks, but beat predicting no change between like cases. Against 36 measured valence offsets at insulators, HSE06 was 0.73 eV off on average (36% of their size), mostly too low. That missed our marks, but beat predicting no change between like cases. HSE06's isotropic hyperfine couplings were a median of 22% from 9 measured ones. That missed our marks, but beat predicting no change between like cases. On Al₂O₃ on In₀.₅Ga₀.₅As(110): Its faces' As was allowed to bond to the film's metal but not to O, which sets a large dipole. Six As and two Ga atoms there are threefold. In HSE06 the film's bands, and probably its defects' levels with them, lie 1.5 eV lower against the channel than on a cation-terminated (001) face, and the barrier for electrons is 1.2 eV in place of 2.8. Measured barriers are nearer the latter."], "members": [{"member": "2.6 Å into the In₀.₅Ga₀.₅As from interface 2, the lower (110) face of In₀.₅Ga₀.₅As under Al₂O₃ (at In18, which was bonded to four As)", "note": "In HSE06 these two charges are never the lowest together. In HSE06's charge +2 and +1 a neighbouring As has moved into the vacant site and left its own, which makes another defect. So a level between such a charge and another joins two different defects. In HSE06 these atoms have left their sites in the clean stack, by up to 2.0 Å: in charge 0, As1. The energies and levels of such a charge include that rearrangement. In charge 0 the atoms ended in different forms in HSE06 and r²SCAN, so part of their difference is one of structure. In HSE06's charge −1, −2 and −3 the stack has rebonded well beyond the defect, and an atom over 5 Å away has moved by over 1 Å. Its energy and levels include that rearrangement. In HSE06's charge −1, −2 and −3 one of the stack's own H atoms has left its bond (Ga5–H118), which makes another defect. Its energy and levels include that reaction. A cell of twice the area moves HSE06's energy of charge −1 by +0.16 eV, so the values aren't converged to better than that. In a cell of twice the area, charge −3 relaxed to other bonds, which is part of its change there. In HSE06 the far atoms' potential fits the model of charge −1, −2 and −3 poorly, so its correction is less sure."}, {"member": "7.0 Å into the In₀.₅Ga₀.₅As from interface 2, the lower (110) face of In₀.₅Ga₀.₅As under Al₂O₃ (at In37, which was bonded to four As)", "note": "In HSE06 these two charges are never the lowest together. In HSE06's charge +3, +2 and +1 a neighbouring As has moved into the vacant site and left its own, which makes another defect. So a level between such a charge and another joins two different defects. In charge 0 and −1 the atoms ended in different forms in HSE06 and r²SCAN, so part of their difference is one of structure.", "HSE06": 0.27, "HISS": 0.46, "TASK": 0.18, "r²SCAN": 0.05}]}, {"quantity": "the formation energy of charge +2, in eV, with atoms exchanged with their elements and the Fermi level at the valence edge of In₀.₅Ga₀.₅As", "methods_and_checks": ["Plane-wave PAW DFT, with waves that fade out about a cutoff of 510 eV and end at 561, the one k-point (¼, ¼, ¼) and 0.01 eV of Gaussian smearing. The meta-GGA r²SCAN and the screened hybrid HSE06 each relaxed all the atoms, at a fixed lattice. Each cell is a periodic stack of 200 to 350 atoms or so, and a charge's images are corrected for in a model of layered dielectrics. Each charge has the lowest form that a search found near that site with the charge kept at the defect. Where a level lies outside the stack's gap, one of its charges is only metastable, and may lie several eV over a form that gives its carrier to the bands. A layer's band edges are calculated apart, in the same functional on a k-mesh, and lined up by the potential at its inner atoms. They are the bulk material's, and lack a thin layer's confinement, though a monolayer's are those of the lone sheet. A crystal's have r²SCAN's shift from spin–orbit coupling, which nothing else has, and a glass's lie in the tails of its bands. Against 10 measured levels of dangling bonds at Si and SiC under SiO₂, HSE06 was 0.58 eV off on average (28% of the gap). That failed our check, as it did no better between like cases than predicting no change. On Si its +1/0 levels were on average 0.31 eV too low (28%), and its 0/−1 levels 0.13 eV too high (12%). On SiC those of a C adatom over a second-layer C, which may not be the measured centre, were 2.01 eV too high (62%). Against 46 measured levels of main-group defects in bulk crystals, placed in the middle of such stacks' channels, HSE06 gave a value for 43, and was 0.13 eV off on average (7% of the gap). That missed our marks, but beat predicting no change between like cases. Against 24 measured levels of transition metals placed likewise, HSE06 was 0.18 eV off on average (13% of the gap). That passed our check. Against 9 measured levels in insulators, which are less surely assigned, HSE06 gave a value for 7, and was 0.54 eV off on average (8% of the insulator's calculated gap), mostly too low. That missed our marks, but beat predicting no change between like cases. Against 36 measured valence offsets at insulators, HSE06 was 0.73 eV off on average (36% of their size), mostly too low. That missed our marks, but beat predicting no change between like cases. HSE06's isotropic hyperfine couplings were a median of 22% from 9 measured ones. That missed our marks, but beat predicting no change between like cases. On Al₂O₃ on In₀.₅Ga₀.₅As(110): Its faces' As was allowed to bond to the film's metal but not to O, which sets a large dipole. Six As and two Ga atoms there are threefold. In HSE06 the film's bands, and probably its defects' levels with them, lie 1.5 eV lower against the channel than on a cation-terminated (001) face, and the barrier for electrons is 1.2 eV in place of 2.8. Measured barriers are nearer the latter."], "members": [{"member": "2.6 Å into the In₀.₅Ga₀.₅As from interface 2, the lower (110) face of In₀.₅Ga₀.₅As under Al₂O₃ (at In18, which was bonded to four As)", "note": "In HSE06's charge +2 and +1 a neighbouring As has moved into the vacant site and left its own, which makes another defect. So a level between such a charge and another joins two different defects. In HSE06 these atoms have left their sites in the clean stack, by up to 2.0 Å: in charge 0, As1. The energies and levels of such a charge include that rearrangement. In charge 0 the atoms ended in different forms in HSE06 and r²SCAN, so part of their difference is one of structure. In HSE06's charge −1, −2 and −3 the stack has rebonded well beyond the defect, and an atom over 5 Å away has moved by over 1 Å. Its energy and levels include that rearrangement. In HSE06's charge −1, −2 and −3 one of the stack's own H atoms has left its bond (Ga5–H118), which makes another defect. Its energy and levels include that reaction. A cell of twice the area moves HSE06's energy of charge −1 by +0.16 eV, so the values aren't converged to better than that. In a cell of twice the area, charge −3 relaxed to other bonds, which is part of its change there. In HSE06 the far atoms' potential fits the model of charge −1, −2 and −3 poorly, so its correction is less sure.", "HSE06": 1.93, "HISS": 2.03}, {"member": "7.0 Å into the In₀.₅Ga₀.₅As from interface 2, the lower (110) face of In₀.₅Ga₀.₅As under Al₂O₃ (at In37, which was bonded to four As)", "note": "In HSE06's charge +3, +2 and +1 a neighbouring As has moved into the vacant site and left its own, which makes another defect. So a level between such a charge and another joins two different defects. In charge 0 and −1 the atoms ended in different forms in HSE06 and r²SCAN, so part of their difference is one of structure.", "HSE06": 3.14, "HISS": 3.35, "r²SCAN": 3.62}], "agreement": {"margin": 0.05, "all methods": {"on_each_member's_sign": {"agree": 2, "disagree": 0}, "on_each_pair's_order": {"agree": 1, "disagree": 0}}, "HISS against HSE06": {"on_each_member's_sign": {"agree": 2, "disagree": 0}, "on_each_pair's_order": {"agree": 1, "disagree": 0}, "mean_difference": 0.155, "mean_absolute_difference_as_percent_of_the_mean_size": 6.1, "mean_absolute_difference_in_changes_between_members_as_percent_of_their_mean_size": 9.1}}}, {"quantity": "the formation energy of charge +1, in eV, with atoms exchanged with their elements and the Fermi level at the valence edge of In₀.₅Ga₀.₅As", "methods_and_checks": ["Plane-wave PAW DFT, with waves that fade out about a cutoff of 510 eV and end at 561, the one k-point (¼, ¼, ¼) and 0.01 eV of Gaussian smearing. The meta-GGA r²SCAN and the screened hybrid HSE06 each relaxed all the atoms, at a fixed lattice. Each cell is a periodic stack of 200 to 350 atoms or so, and a charge's images are corrected for in a model of layered dielectrics. Each charge has the lowest form that a search found near that site with the charge kept at the defect. Where a level lies outside the stack's gap, one of its charges is only metastable, and may lie several eV over a form that gives its carrier to the bands. A layer's band edges are calculated apart, in the same functional on a k-mesh, and lined up by the potential at its inner atoms. They are the bulk material's, and lack a thin layer's confinement, though a monolayer's are those of the lone sheet. A crystal's have r²SCAN's shift from spin–orbit coupling, which nothing else has, and a glass's lie in the tails of its bands. Against 10 measured levels of dangling bonds at Si and SiC under SiO₂, HSE06 was 0.58 eV off on average (28% of the gap). That failed our check, as it did no better between like cases than predicting no change. On Si its +1/0 levels were on average 0.31 eV too low (28%), and its 0/−1 levels 0.13 eV too high (12%). On SiC those of a C adatom over a second-layer C, which may not be the measured centre, were 2.01 eV too high (62%). Against 46 measured levels of main-group defects in bulk crystals, placed in the middle of such stacks' channels, HSE06 gave a value for 43, and was 0.13 eV off on average (7% of the gap). That missed our marks, but beat predicting no change between like cases. Against 24 measured levels of transition metals placed likewise, HSE06 was 0.18 eV off on average (13% of the gap). That passed our check. Against 9 measured levels in insulators, which are less surely assigned, HSE06 gave a value for 7, and was 0.54 eV off on average (8% of the insulator's calculated gap), mostly too low. That missed our marks, but beat predicting no change between like cases. Against 36 measured valence offsets at insulators, HSE06 was 0.73 eV off on average (36% of their size), mostly too low. That missed our marks, but beat predicting no change between like cases. HSE06's isotropic hyperfine couplings were a median of 22% from 9 measured ones. That missed our marks, but beat predicting no change between like cases. On Al₂O₃ on In₀.₅Ga₀.₅As(110): Its faces' As was allowed to bond to the film's metal but not to O, which sets a large dipole. Six As and two Ga atoms there are threefold. In HSE06 the film's bands, and probably its defects' levels with them, lie 1.5 eV lower against the channel than on a cation-terminated (001) face, and the barrier for electrons is 1.2 eV in place of 2.8. Measured barriers are nearer the latter."], "members": [{"member": "2.6 Å into the In₀.₅Ga₀.₅As from interface 2, the lower (110) face of In₀.₅Ga₀.₅As under Al₂O₃ (at In18, which was bonded to four As)", "note": "In HSE06's charge +2 and +1 a neighbouring As has moved into the vacant site and left its own, which makes another defect. So a level between such a charge and another joins two different defects. In HSE06 these atoms have left their sites in the clean stack, by up to 2.0 Å: in charge 0, As1. The energies and levels of such a charge include that rearrangement. In charge 0 the atoms ended in different forms in HSE06 and r²SCAN, so part of their difference is one of structure. In HSE06's charge −1, −2 and −3 the stack has rebonded well beyond the defect, and an atom over 5 Å away has moved by over 1 Å. Its energy and levels include that rearrangement. In HSE06's charge −1, −2 and −3 one of the stack's own H atoms has left its bond (Ga5–H118), which makes another defect. Its energy and levels include that reaction. A cell of twice the area moves HSE06's energy of charge −1 by +0.16 eV, so the values aren't converged to better than that. In a cell of twice the area, charge −3 relaxed to other bonds, which is part of its change there. In HSE06 the far atoms' potential fits the model of charge −1, −2 and −3 poorly, so its correction is less sure.", "HSE06": 1.57, "HISS": 1.76, "r²SCAN": 2.13}, {"member": "7.0 Å into the In₀.₅Ga₀.₅As from interface 2, the lower (110) face of In₀.₅Ga₀.₅As under Al₂O₃ (at In37, which was bonded to four As)", "note": "In HSE06's charge +3, +2 and +1 a neighbouring As has moved into the vacant site and left its own, which makes another defect. So a level between such a charge and another joins two different defects. In charge 0 and −1 the atoms ended in different forms in HSE06 and r²SCAN, so part of their difference is one of structure.", "HSE06": 2.89, "HISS": 3.36, "r²SCAN": 3.17}], "agreement": {"margin": 0.05, "all methods": {"on_each_member's_sign": {"agree": 2, "disagree": 0}, "on_each_pair's_order": {"agree": 1, "disagree": 0}}, "HISS against HSE06": {"on_each_member's_sign": {"agree": 2, "disagree": 0}, "on_each_pair's_order": {"agree": 1, "disagree": 0}, "mean_difference": 0.33, "mean_absolute_difference_as_percent_of_the_mean_size": 14.8, "mean_absolute_difference_in_changes_between_members_as_percent_of_their_mean_size": 21.2}, "r²SCAN against HSE06": {"on_each_member's_sign": {"agree": 2, "disagree": 0}, "on_each_pair's_order": {"agree": 1, "disagree": 0}, "mean_difference": 0.42, "mean_absolute_difference_as_percent_of_the_mean_size": 18.8, "mean_absolute_difference_in_changes_between_members_as_percent_of_their_mean_size": 21.2}}}, {"quantity": "the formation energy of charge 0, in eV, with atoms exchanged with their elements", "methods_and_checks": ["Plane-wave PAW DFT, with waves that fade out about a cutoff of 510 eV and end at 561, the one k-point (¼, ¼, ¼) and 0.01 eV of Gaussian smearing. The meta-GGA r²SCAN and the screened hybrid HSE06 each relaxed all the atoms, at a fixed lattice. Each cell is a periodic stack of 200 to 350 atoms or so, and a charge's images are corrected for in a model of layered dielectrics. Each charge has the lowest form that a search found near that site with the charge kept at the defect. Where a level lies outside the stack's gap, one of its charges is only metastable, and may lie several eV over a form that gives its carrier to the bands. A layer's band edges are calculated apart, in the same functional on a k-mesh, and lined up by the potential at its inner atoms. They are the bulk material's, and lack a thin layer's confinement, though a monolayer's are those of the lone sheet. A crystal's have r²SCAN's shift from spin–orbit coupling, which nothing else has, and a glass's lie in the tails of its bands. Against 10 measured levels of dangling bonds at Si and SiC under SiO₂, HSE06 was 0.58 eV off on average (28% of the gap). That failed our check, as it did no better between like cases than predicting no change. On Si its +1/0 levels were on average 0.31 eV too low (28%), and its 0/−1 levels 0.13 eV too high (12%). On SiC those of a C adatom over a second-layer C, which may not be the measured centre, were 2.01 eV too high (62%). Against 46 measured levels of main-group defects in bulk crystals, placed in the middle of such stacks' channels, HSE06 gave a value for 43, and was 0.13 eV off on average (7% of the gap). That missed our marks, but beat predicting no change between like cases. Against 24 measured levels of transition metals placed likewise, HSE06 was 0.18 eV off on average (13% of the gap). That passed our check. Against 9 measured levels in insulators, which are less surely assigned, HSE06 gave a value for 7, and was 0.54 eV off on average (8% of the insulator's calculated gap), mostly too low. That missed our marks, but beat predicting no change between like cases. Against 36 measured valence offsets at insulators, HSE06 was 0.73 eV off on average (36% of their size), mostly too low. That missed our marks, but beat predicting no change between like cases. HSE06's isotropic hyperfine couplings were a median of 22% from 9 measured ones. That missed our marks, but beat predicting no change between like cases. On Al₂O₃ on In₀.₅Ga₀.₅As(110): Its faces' As was allowed to bond to the film's metal but not to O, which sets a large dipole. Six As and two Ga atoms there are threefold. In HSE06 the film's bands, and probably its defects' levels with them, lie 1.5 eV lower against the channel than on a cation-terminated (001) face, and the barrier for electrons is 1.2 eV in place of 2.8. Measured barriers are nearer the latter."], "members": [{"member": "2.6 Å into the In₀.₅Ga₀.₅As from interface 2, the lower (110) face of In₀.₅Ga₀.₅As under Al₂O₃ (at In18, which was bonded to four As)", "note": "In HSE06's charge +2 and +1 a neighbouring As has moved into the vacant site and left its own, which makes another defect. So a level between such a charge and another joins two different defects. In HSE06 these atoms have left their sites in the clean stack, by up to 2.0 Å: in charge 0, As1. The energies and levels of such a charge include that rearrangement. In charge 0 the atoms ended in different forms in HSE06 and r²SCAN, so part of their difference is one of structure. In HSE06's charge −1, −2 and −3 the stack has rebonded well beyond the defect, and an atom over 5 Å away has moved by over 1 Å. Its energy and levels include that rearrangement. In HSE06's charge −1, −2 and −3 one of the stack's own H atoms has left its bond (Ga5–H118), which makes another defect. Its energy and levels include that reaction. A cell of twice the area moves HSE06's energy of charge −1 by +0.16 eV, so the values aren't converged to better than that. In a cell of twice the area, charge −3 relaxed to other bonds, which is part of its change there. In HSE06 the far atoms' potential fits the model of charge −1, −2 and −3 poorly, so its correction is less sure.", "HSE06": 2.45, "HISS": 2.88, "r²SCAN": 2.55}, {"member": "7.0 Å into the In₀.₅Ga₀.₅As from interface 2, the lower (110) face of In₀.₅Ga₀.₅As under Al₂O₃ (at In37, which was bonded to four As)", "note": "In HSE06's charge +3, +2 and +1 a neighbouring As has moved into the vacant site and left its own, which makes another defect. So a level between such a charge and another joins two different defects. In charge 0 and −1 the atoms ended in different forms in HSE06 and r²SCAN, so part of their difference is one of structure.", "HSE06": 3.61, "HISS": 4.02, "r²SCAN": 3.63}], "agreement": {"margin": 0.05, "all methods": {"on_each_member's_sign": {"agree": 2, "disagree": 0}, "on_each_pair's_order": {"agree": 1, "disagree": 0}}, "HISS against HSE06": {"on_each_member's_sign": {"agree": 2, "disagree": 0}, "on_each_pair's_order": {"agree": 1, "disagree": 0}, "mean_difference": 0.42, "mean_absolute_difference_as_percent_of_the_mean_size": 13.9, "mean_absolute_difference_in_changes_between_members_as_percent_of_their_mean_size": 1.7}, "r²SCAN against HSE06": {"on_each_member's_sign": {"agree": 2, "disagree": 0}, "on_each_pair's_order": {"agree": 1, "disagree": 0}, "mean_difference": 0.06, "mean_absolute_difference_as_percent_of_the_mean_size": 2.0, "mean_absolute_difference_in_changes_between_members_as_percent_of_their_mean_size": 6.9}}}, {"quantity": "the formation energy of charge −1, in eV, with atoms exchanged with their elements and the Fermi level at the valence edge of In₀.₅Ga₀.₅As", "methods_and_checks": ["Plane-wave PAW DFT, with waves that fade out about a cutoff of 510 eV and end at 561, the one k-point (¼, ¼, ¼) and 0.01 eV of Gaussian smearing. The meta-GGA r²SCAN and the screened hybrid HSE06 each relaxed all the atoms, at a fixed lattice. Each cell is a periodic stack of 200 to 350 atoms or so, and a charge's images are corrected for in a model of layered dielectrics. Each charge has the lowest form that a search found near that site with the charge kept at the defect. Where a level lies outside the stack's gap, one of its charges is only metastable, and may lie several eV over a form that gives its carrier to the bands. A layer's band edges are calculated apart, in the same functional on a k-mesh, and lined up by the potential at its inner atoms. They are the bulk material's, and lack a thin layer's confinement, though a monolayer's are those of the lone sheet. A crystal's have r²SCAN's shift from spin–orbit coupling, which nothing else has, and a glass's lie in the tails of its bands. Against 10 measured levels of dangling bonds at Si and SiC under SiO₂, HSE06 was 0.58 eV off on average (28% of the gap). That failed our check, as it did no better between like cases than predicting no change. On Si its +1/0 levels were on average 0.31 eV too low (28%), and its 0/−1 levels 0.13 eV too high (12%). On SiC those of a C adatom over a second-layer C, which may not be the measured centre, were 2.01 eV too high (62%). Against 46 measured levels of main-group defects in bulk crystals, placed in the middle of such stacks' channels, HSE06 gave a value for 43, and was 0.13 eV off on average (7% of the gap). That missed our marks, but beat predicting no change between like cases. Against 24 measured levels of transition metals placed likewise, HSE06 was 0.18 eV off on average (13% of the gap). That passed our check. Against 9 measured levels in insulators, which are less surely assigned, HSE06 gave a value for 7, and was 0.54 eV off on average (8% of the insulator's calculated gap), mostly too low. That missed our marks, but beat predicting no change between like cases. Against 36 measured valence offsets at insulators, HSE06 was 0.73 eV off on average (36% of their size), mostly too low. That missed our marks, but beat predicting no change between like cases. HSE06's isotropic hyperfine couplings were a median of 22% from 9 measured ones. That missed our marks, but beat predicting no change between like cases. On Al₂O₃ on In₀.₅Ga₀.₅As(110): Its faces' As was allowed to bond to the film's metal but not to O, which sets a large dipole. Six As and two Ga atoms there are threefold. In HSE06 the film's bands, and probably its defects' levels with them, lie 1.5 eV lower against the channel than on a cation-terminated (001) face, and the barrier for electrons is 1.2 eV in place of 2.8. Measured barriers are nearer the latter."], "members": [{"member": "2.6 Å into the In₀.₅Ga₀.₅As from interface 2, the lower (110) face of In₀.₅Ga₀.₅As under Al₂O₃ (at In18, which was bonded to four As)", "note": "In HSE06's charge +2 and +1 a neighbouring As has moved into the vacant site and left its own, which makes another defect. So a level between such a charge and another joins two different defects. In HSE06 these atoms have left their sites in the clean stack, by up to 2.0 Å: in charge 0, As1. The energies and levels of such a charge include that rearrangement. In charge 0 the atoms ended in different forms in HSE06 and r²SCAN, so part of their difference is one of structure. In HSE06's charge −1, −2 and −3 the stack has rebonded well beyond the defect, and an atom over 5 Å away has moved by over 1 Å. Its energy and levels include that rearrangement. In HSE06's charge −1, −2 and −3 one of the stack's own H atoms has left its bond (Ga5–H118), which makes another defect. Its energy and levels include that reaction. A cell of twice the area moves HSE06's energy of charge −1 by +0.16 eV, so the values aren't converged to better than that. In a cell of twice the area, charge −3 relaxed to other bonds, which is part of its change there. In HSE06 the far atoms' potential fits the model of charge −1, −2 and −3 poorly, so its correction is less sure."}, {"member": "7.0 Å into the In₀.₅Ga₀.₅As from interface 2, the lower (110) face of In₀.₅Ga₀.₅As under Al₂O₃ (at In37, which was bonded to four As)", "note": "In HSE06's charge +3, +2 and +1 a neighbouring As has moved into the vacant site and left its own, which makes another defect. So a level between such a charge and another joins two different defects. In charge 0 and −1 the atoms ended in different forms in HSE06 and r²SCAN, so part of their difference is one of structure.", "HSE06": 3.89, "HISS": 4.47, "r²SCAN": 3.67}]}]}